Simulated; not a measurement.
{"formula": "LiTlHPO3", "space_group": "C2", "property": "point defect", "of": {"defect": "F on O's site", "site": ["O", "4c", 0.1362, 0.1904, 0.268]}, "method": {"name": "r²SCAN+rVV10 supercell at one k-point, searched from several starting structures in PBEsol, corrected for its size, and set against HSE06's band edges", "program": "VASP 6.6.1, with our DFT code for the band edges and the permittivity, and pydefect 0.10.1 for the correction"}, "notes": ["Charges from +3 to −1 were calculated, in a supercell of 84 atoms whose images lie 10.6 Å apart. There, at one mean-value k-point, away from Γ, VASP relaxed 18 defect structures with PBEsol, and then, with r²SCAN+rVV10, the best at each charge that the defect held. A relaxation stops, often at its first step in the second functional, once it is predicted to gain under 4 meV more in the first or 8 meV in the second, and that gain is counted. One that runs out of steps may have up to 50 meV left. The size correction (after Kumagai and Oba) uses a static permittivity of 9.6 to 13.7 by axis. Of three sites it is on the one that is lowest at a charge of +1, by 0.02 and 0.17 eV in PBEsol. Its other charges were started only there, and on another site its levels may differ.", "Only the nearest neighbours are listed, so longer bonds may be left out. In such a compound of Tl, HSE06's gap may be too wide as well as too narrow, and the levels' depths err with it. The edges' error also passes into the formation energies of charged states, and of those with a shallow or localised carrier.", "The remaining notes are on the crystal's structure and ground state.", "The gap in r²SCAN+rVV10 is typically 20 to 30% too narrow, by our tests.", "With spin–orbit coupling a gap in r²SCAN+rVV10 is usually too narrow, so it needn't be nearer the real one than the gap without."], "structure": {"cell": {"a": 14.194, "b": 5.006, "c": 5.317, "beta": 90.73}, "sites": [["Li", "4c", 0.2483, 0, 0.1843], ["Tl", "4c", 0.0891, 0.0319, 0.7497], ["H", "4c", 0.0568, 0.6013, 0.2177], ["P", "4c", 0.1429, 0.4919, 0.3083], ["O", "4c", 0.1362, 0.1904, 0.268], ["O", "4c", 0.1494, 0.5633, 0.5871], ["O", "4c", 0.2202, 0.6218, 0.1512]], "relaxed_in": "r²SCAN+rVV10", "starting_structure": "a measured one from the Crystallography Open Database"}, "values": {"host_band_gap_eV": 5.14, "stable_charges": [1, -1], "transition_levels": [{"charges": "+1/-1", "above_valence_band_eV": 3.45, "below_conduction_band_eV": 1.69}], "formation_energy_with_fermi_level_at_valence_band_top_eV": {"+1": -1.83, "0": 2.27, "-1": 5.07}, "formation_energy_with_fermi_level_in_mid_gap_eV": 0.74, "growth_for_these_energies": {"chemical_potentials_from_elements_at_0_K_eV": {"F": -3.9, "O": -3.35}, "in_equilibrium_with": ["solid PH₃ from our own calculations", "solid Li₃PO₄ from the Materials Project", "solid Tl₃PO₄ from the Materials Project", "solid TlH₂PO₄ from the Materials Project", "solid LiF from the Materials Project", "solid TlP₂ (structure by analogy)"]}}, "ground_state": {"method": "r²SCAN+rVV10", "program": "our DFT code", "energy_above_hull_meV_per_atom": 1, "magnetic_order": "none"}, "notes_on_the_results": {"notes": ["Aligned by the mean electrostatic potential, HSE06's valence-band top lies 0.41 eV below r²SCAN+rVV10's, and its conduction-band bottom 0.25 eV above r²SCAN+rVV10's, whose gap is 4.47 eV with the supercell's settings. These values leave out spin–orbit coupling, which narrows the ground state's gap by 0.39 eV. Unless it is said below, a deep level stays put while those edges move, so its depth changes by that edge's shift.", "The level (+1/−1) takes more than one electron at once (negative U), and there the charge 0 lies 0.65 eV higher.", "At a charge of +1, it has 1 P at 1.61 Å, where O had 1 P at 1.53 Å. At a charge of −1, it has 1 Li at 1.79 Å, where O had 1 P at 1.53 Å and 1 Li at 1.91 Å (of which 1 P is now 3.06 Å away), and lies 0.9 Å off the site, and one H atom has moved 0.9 Å towards the defect's site.", "By these energies the crystal can't form from H₂ and O₂ at 1000 K and 1 bar (−0.71 eV for H and −1.10 eV for O), so the growth that needs the least of those gases is taken, whether or not it is the best.", "With the Fermi level less than 1.83 eV above the valence-band top, or less than 0.07 eV below the conduction-band bottom, its energy is below zero, so it would form until it had pushed the Fermi level back."], "on_the_method": {"known_error": "Twenty donors' levels were 0.15 eV from measured ones on average, but the seven deeper than 0.1 eV were 0.4 off and the worst 1.4; formation energies were 0.5 eV off for Schottky and Frenkel pairs, nearly all in halides, and a like calculation of neutral oxygen vacancies was 0.8 eV off."}}, "run_times": {"this_property": ["Our DFT code, r²SCAN single point, 2 runs (14 atoms): 11 s (60 k-points) and 19 s (192 k-points) on 4 vCPUs (AMD EPYC).", "Our DFT code, r²SCAN single point with band energies, 2 runs (14 atoms, 60 k-points): 8 s (bands at 68 k-points) and 11 s (bands at 110 k-points) on 16 vCPUs (AMD EPYC).", "Our DFT code, HSE06 single point with band energies (14 atoms, 36 k-points, bands at 7 k-points): 58 s on 16 vCPUs (Intel Xeon).", "Our DFT code, r²SCAN single point with band energies (14 atoms, 100 k-points, bands at 4 k-points): 15 s on 4 vCPUs (Intel Xeon).", "Our DFT code, r²SCAN DFPT Γ-point phonons, permittivity and Born charges with their ground state (14 atoms, 60 k-points, further k-points of its own for the field's response): 39 s on 16 vCPUs (Intel Xeon).", "pydefect, finite-size charge corrections, 17 runs: 2 to 3 s each on 4 vCPUs, summing to 38 s.", "Its runs, timed or not, include those on the perfect crystal, and any on an element, but not those behind its hull of competing phases."]}}